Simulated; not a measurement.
{"formula": "V6FeSn", "space_group": "Pm-3", "property": "altermagnetism and spin splitting", "method": {"name": "r²SCAN", "program": "dft", "known_error": "Its classing of a given order agreed with a second analysis for all 137 antiferromagnets in our tests, so it is as sure as the calculated order and structure."}, "notes": ["The values leave out spin–orbit coupling.", "The remaining notes are on the crystal's structure and ground state.", "r²SCAN puts the magnetic metals Cr, Fe and Co too low in energy beside many of their compounds, so one that has been made can seem unstable, most of all where that element is among its competing phases.", "r²SCAN can give a metal moments that are too large, or that the real one lacks, and can choose the wrong order."], "caution": "The crystal's structure or ground state is in some doubt; see the notes after the results.", "structure": {"cell": {"a": 4.809}, "sites": [["V", "6f", 0.2344, 0, 0.5], ["Fe", "1a", 0, 0, 0], ["Sn", "1b", 0.5, 0.5, 0.5]], "relaxed_in": "r²SCAN", "starting_structure": "a guess, made by putting other elements into a structure that a learned potential had relaxed, and scaling its cell"}, "values": {"is_altermagnet": false, "largest_spin_moment_within_a_sphere_μB": 2.28}, "ground_state": {"method": "r²SCAN", "program": "dft", "energy_above_hull_meV_per_atom": 86, "magnetic_order": "antiferromagnetic"}, "notes_on_the_results": {"notes": ["In the calculated order, spins are parallel out to 2.55 Å, and opposed in all of the Fe–V pairs at 2.66 Å. That leaves out the V atoms with smaller moments. The real crystal's pattern can be another.", "It isn't an altermagnet, since a translation takes one spin's atoms to the other's, which makes the two spins' bands the same at every k-point. None of the orders that were searched is one.", "The remaining notes are on the crystal's structure and ground state.", "In its magnetic order, a distortion strains the crystal by up to 0.7%, which is averaged out in the structure that is given."]}}